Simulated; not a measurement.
{"formula": "CoNiCu2", "space_group": "R3m", "property": "magnetic moments under pressure", "method": {"name": "r²SCAN, from cells of slightly less and more volume with the shape and atoms relaxed, at 0 K", "program": "dft", "known_error": "In our tests of r²SCAN on three strongly magnetic metals, the net moment's fall with pressure was within 12% of the measured one in two of them, but three times too small in YFe₂, and in 29 crystals whose d ln m/d ln V was 1 or more, another meta-GGA found no magnetic order in half, and typically differed by a factor of two in the rest."}, "notes": ["The remaining notes are on the crystal's structure and ground state.", "r²SCAN puts the magnetic metals Cr, Fe and Co too low in energy beside many of their compounds, so one that has been made can seem unstable, most of all where that element is among its competing phases.", "r²SCAN can give a metal moments that are too large, or that the real one lacks, and can choose the wrong order."], "caution": "The crystal's structure or ground state is in some doubt; see the notes after the results.", "structure": {"cell": {"a": 2.486, "c": 24.808}, "sites": [["Co", "3a", 0, 0, 0], ["Ni", "3a", 0, 0, 0.2528], ["Cu", "3a", 0, 0, 0.5027], ["Cu", "3a", 0, 0, 0.7517]], "relaxed_in": "r²SCAN", "starting_structure": "a calculated one from the Alexandria database"}, "values": {"log_moment_slope_with_log_volume": 0.64, "hydrostatic_bulk_modulus_GPa": 184}, "ground_state": {"method": "r²SCAN", "program": "dft", "energy_above_hull_meV_per_atom": 64, "magnetic_order": "ferromagnetic", "kind_of_order_is_decided_in_this_method": false}, "notes_on_the_results": {"notes": ["With 2% less and more volume (steps of 0.02 in ln V), and the shape and atoms relaxed, in the same magnetic order, the pressure changes by +3.86 and −3.50 GPa, which is a bulk modulus of 184 GPa. Each 1% of volume changes a by 0.32% and c by 0.37%.", "The integral of the spin density's size, which is 0.74 μB per atom, changes by −1.27% when squeezed and by +1.27% when stretched, so d ln m/d ln V is 0.64. The net moment changes by −0.030 and +0.031 μB per formula unit.", "The remaining notes are on the crystal's structure and ground state.", "The magnetic order is undecided, since the lowest states are too close to rank with confidence."]}, "run_times": {"this_property": ["r²SCAN relaxation in a fixed cell, 5 runs (4 atoms, 5,488 k-points, spin-polarised): from 20 s (3 steps) to 76 s (4 steps) on 16 vCPUs, summing to 4.0 min."]}}